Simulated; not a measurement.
{"formula": "CaAgBiCl6", "space_group": "P-31c", "property": "Bader charges", "method": {"name": "r²SCAN+rVV10, with Bader's analysis of the density", "program": "our DFT code", "known_error": "In our tests on over 100 crystals, our DFT code's and VASP's mean charges of an element differed by 0.01 e in the median, and by about 0.3 e at most, in perchlorates, where our DFT code's match a calculation with all the electrons."}, "notes": ["A Bader charge is not an oxidation state: in a salt it's usually smaller, and in an alloy it also counts how the atoms share the space.", "Our own script averages the atoms' charges, and gives any maximum of the density on a bond between two like atoms of a non-metal or metalloid to those atoms.", "The values leave out spin–orbit coupling.", "The remaining notes are on the crystal's structure and ground state.", "r²SCAN+rVV10 puts Cu's and Ag's filled d levels too high, so such a compound's gap is typically 1 to 2 eV too narrow, and can close.", "With spin–orbit coupling a gap in r²SCAN+rVV10 is usually too narrow, so it needn't be nearer the real one than the gap without."], "structure": {"cell": {"a": 6.884, "c": 11.811}, "sites": [["Ag", "2b", 0, 0, 0], ["Ca", "2c", "1/3", "2/3", 0.25], ["Bi", "2d", "2/3", "1/3", 0.25], ["Cl", "12i", 0.0006, 0.3396, 0.623]], "relaxed_in": "r²SCAN+rVV10", "starting_structure": "a calculated one from the Alexandria database"}, "values": {"mean_charges_e": {"Ag": 0.67, "Ca": 1.59, "Bi": 1.74, "Cl": -0.67}, "mean_basin_volumes_Å3": {"Ag": 19.9, "Ca": 13.1, "Bi": 20.3, "Cl": 31.3}}, "ground_state": {"method": "r²SCAN+rVV10", "program": "our DFT code", "energy_above_hull_meV_per_atom": 22, "magnetic_order": "none"}, "run_times": {"this_property": ["Our DFT code, r²SCAN+rVV10 single point with Bader charges (18 atoms, 96 k-points): 15 s on 16 vCPUs (Intel Xeon)."]}}